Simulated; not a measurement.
{"formula": "InNbO4", "space_group": "P2/c", "property": "point defect", "of": {"defect": "Sn on In's site"}, "method": {"name": "r²SCAN supercell at one k-point, searched from several starting structures in PBEsol, corrected for its size, and set against HSE06's band edges, with the energies of the states that are stable or nearly so from a larger supercell of 240 atoms", "program": "VASP 6.6.1, with our DFT code for the band edges and the permittivity, and pydefect 0.10.1 for the correction", "known_error": "Twenty donors' levels were 0.15 eV from measured ones on average, but the seven deeper than 0.1 eV were 0.4 off and the worst 1.4; formation energies were 0.5 eV off for Schottky and Frenkel pairs, nearly all in halides, and a like calculation of neutral oxygen vacancies was 0.8 eV off; those tests had no larger supercell."}, "notes": ["Charges from +1 to −1 were calculated, in a supercell of 96 atoms whose images lie 11.3 Å apart. There, at one mean-value k-point, away from Γ, VASP relaxed 15 defect structures with PBEsol, and then, with r²SCAN, the best at each charge that the defect held. A relaxation stops, often at its first step in the second functional, once it is predicted to gain under 4 meV more in the first or 8 meV in the second, and that gain is counted. One that runs out of steps may have up to 50 meV left. The size correction (after Kumagai and Oba) uses a static permittivity of 16 to 26 by axis.", "Only the nearest neighbours are listed, so longer bonds may be left out. In such a compound of Nb, HSE06's gap may be too wide as well as too narrow, and the levels' depths err with it. The edges' error also passes into the formation energies of charged states, and of those with a shallow or localised carrier.", "The remaining notes are on the crystal's structure and ground state.", "In a wide-gap oxide of Ti, V, Nb, Ta, Mo or W, the gap in r²SCAN is typically 0 to 15% below the measured edge of absorption, by our tests."], "caution": "Some of these results are doubtful; see the notes after them.", "structure": {"cell": {"a": 4.858, "b": 5.798, "c": 5.153, "beta": 91.02}, "sites": [["In", "2e", 0, 0.1811, 0.25], ["Nb", "2f", 0.5, 0.6782, 0.25], ["O", "4g", 0.2403, 0.1188, 0.5985], ["O", "4g", 0.2851, 0.3974, 0.0615]], "relaxed_in": "r²SCAN", "starting_structure": "a measured one from the Crystallography Open Database"}, "values": {"host_band_gap_eV": 4.8, "stable_charges": null, "transition_levels": [{"charges": "+1/0", "above_valence_band_eV": null, "below_conduction_band_eV": null}], "formation_energy_with_fermi_level_at_valence_band_top_eV": {"+1": -3.38, "0": null}, "formation_energy_with_fermi_level_in_mid_gap_eV": -0.98, "growth_for_these_energies": {"favours_the_defect": "most", "chemical_potentials_from_elements_at_0_K_eV": {"Sn": -0.51, "In": -1.13}, "in_equilibrium_with": ["solid SnO₂ from the Materials Project", "solid SnNb₂O₆ from the Materials Project"]}}, "ground_state": {"method": "r²SCAN", "program": "our DFT code", "energy_above_hull_meV_per_atom": 0, "magnetic_order": "none"}, "notes_on_the_results": {"notes": ["Aligned by the mean electrostatic potential, HSE06's valence-band top lies 0.73 eV below r²SCAN's, and its conduction-band bottom 0.35 eV above r²SCAN's, whose gap is 3.73 eV with the supercell's settings. Unless it is said below, a deep level stays put while those edges move, so its depth changes by that edge's shift.", "With r²SCAN, VASP also relaxed the states that are stable or nearly so in a larger supercell, of 240 atoms whose images lie 15.5 Å apart, and corrected them likewise. That changed their energies by 0.00 eV at +1 and −0.01 eV at −1. The results include those changes, while the structures and any other state's energy are the first cell's. Counting from the valence-band top, the first cell alone gave (+1/−1) unsettled at 4.18 eV.", "The level (+1/0) isn't settled: at a charge of 0, the search for a trapped electron found only one that has at most a quarter of its orbital on any one atom, and whose depth this method can't give. Such a carrier can still be a small polaron that one atom shares with its neighbours. By r²SCAN or r²SCAN+rVV10, with the self-interaction taken out, most that we examined had over two thirds of their orbital on seven atoms.", "At a charge of +1, it has 6 O at 2.04 to 2.14 Å, where In had 6 O at 2.12 to 2.24 Å. At a charge of −1, it has 6 O at 2.21 to 2.34 Å, where In had 6 O at 2.12 to 2.24 Å.", "These further numbers aren't settled. A state at a charge of 0 isn't counted, since a carrier might trap itself more deeply. If it is counted, then by r²SCAN's own states, at +1, 0 and −1, the metastable (+1/0) lies 0.56 eV below the conduction-band bottom. At a charge of 0 the search for a trapped electron found one that is bound by 0.52 eV, but only 22% of it lies on its leading atom. The distortion that traps the electron costs 0.61 eV, so that its light would peak at 3.68 eV.", "At a charge of −1, but for the move of the conduction-band bottom to HSE06's, electrons are bound hardly more deeply than in the perfect crystal, if at all, and may lie on the host. So that charge isn't counted. Whether a charge more negative than 0 is stable isn't known, since that turns on an energy that this method can't give.", "These numbers aren't settled, and are only for information. The charges that came out stable are +1 and −1. With the Fermi level at the valence-band top, the formation energy came out at 1.38 eV or less at a charge of 0 and 4.98 eV at −1. A bound isn't a run's energy, but that of the next charge with a weakly bound carrier added. Counted from the valence-band top, the runs put the level (+1/−1) at 4.18 eV.", "O₂ is taken as no richer than at 1000 K and 1 bar, and all else is at 0 K. With the Fermi level less than 3.38 eV above the valence-band top its energy is below zero, so it would form until it had pushed the Fermi level back."]}, "run_times": {"this_property": ["Our DFT code, r²SCAN single point (12 atoms, 72 k-points): 4 s on 4 vCPUs (AMD EPYC 9R45).", "Our DFT code, HSE06 single point with band energies (12 atoms, 36 k-points, bands at 12 k-points): 70 s on 16 vCPUs (AMD EPYC).", "Our DFT code, r²SCAN single point with band energies (12 atoms, 128 k-points, bands at 4 k-points): 10 s on 4 vCPUs (AMD EPYC).", "Our DFT code, r²SCAN DFPT Γ-point phonons, permittivity and Born charges with their ground state (12 atoms, 72 k-points, further k-points of its own for the field's response): 79 s on 4 vCPUs (Intel Xeon Platinum 8375C).", "pydefect, finite-size charge corrections, 24 runs: 2 to 5 s each on 4 vCPUs, summing to 67 s.", "Its runs, timed or not, include those on the perfect crystal, and any on an element, but not those behind its hull of competing phases."]}}